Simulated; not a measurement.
{"material": "amorphous SiO₂/largely crystalline HfO₂ with an oxide layer of 50% Mo and 50% P", "family": "dipole layers between amorphous silica and largely crystalline hafnia", "design": {"dopant": "Mo", "codopant": "P", "share": 50}, "added_cations_1e14_per_cm2": {"Mo": 3.63, "P": 3.63}, "method": "Learned potentials made this structure. NEP89 quenched the two films, and PET-MAD relaxed them, and then, with every mass set to 25 u, melted the middle of the stack at 5000 K, held it at 3200 K for 4.5 ps, cooled it to 1400 K in 9 ps and then to 100 K, and relaxed it. r²SCAN at 500 eV (PAW, Γ point, dipole correction) then relaxed it for up to 12 steps, towards 0.12 eV/Å. Atoms tagged 0 stayed where the potentials put them, and those tagged 2 moved as one body. The undoped stacks' and crystalline oxides' values were calculated beforehand in the DFT code, with the same PAW files. A threshold shift is the vacuum step of a blank, which is the same stack with a layer of HfO₂, less this stack's. In trials with P alone, no chain of bonds joined the silica to the hafnia in 3 of 16 cells. The shift of such a cell is that of two separate faces with the oxide between them, and not of a bonded gate stack.", "check_against_measurements": "This method missed its check: for six elements, differences between mean shifts were 0.32 V off, where 0.25 was allowed and predicting no change gives 0.44. That supports a large change's direction, and not its size. The other quantities are unchecked. No measured shift was compared for Mo. No measured shift was compared for P.", "limits": "There is no silicon channel, gate metal or fixed charge, and the layer was put at the interface by hand. The potentials have no explicit long-range electrostatics. PET-MAD's energies favour large dipoles more than r²SCAN's do, so it probably exaggerates differences between layers. The slab's free faces can set its gap. The melt's height is fixed by an assumed volume for each oxide, which the added thickness mostly repeats.", "note": "This is one small glass. Its step scatters from glass to glass by 0.6 to 1.2 V, depending on the layer, so only the mean of many is a prediction. A state's shares are as the DFT code divides it among the atoms, and another division would give other shares.", "zero_of_the_shifts": "The blank only adds HfO₂ to HfO₂, which should shift nothing, yet its vacuum step lies 0.26 ± 0.05 V from that of the stack with no layer, for an unknown cause. So the zero of these shifts is unsure by about that much, and those from the blank were mostly more negative than the measured ones.", "threshold_shift_of_all_cells_V": {"mean": -0.335, "standard_error": 0.084, "cells": 124, "mean_from_the_stack_with_no_layer": -0.061}, "left_out_of_the_mean_because": "the gap was under 0.2 eV", "r2SCAN": {"vacuum_step_hafnia_less_silica_eV": -4.03, "slab_gap_eV": 0.017, "highest_filled_state_shares": {"O": 0.96, "Si": 0.04, "Hf": 0.0, "P": 0.0, "Mo": 0.0}, "lowest_empty_state_shares": {"O": 0.35, "Si": 0.0, "Hf": 0.02, "P": 0.02, "Mo": 0.61}, "threshold_shift_V": 2.505, "largest_force_left_eV_per_angstrom": 0.966, "dopants": {"Mo": {"effective_coordination_number": 3.91, "oxygen_bond_angstrom": 1.804, "share_of_its_oxygens_on_Si": 0.11, "share_of_its_oxygens_on_Hf": 0.37}, "P": {"effective_coordination_number": 3.9, "oxygen_bond_angstrom": 1.54, "share_of_its_oxygens_on_Si": 0.12, "share_of_its_oxygens_on_Hf": 0.44}}, "Si_O_Si_bridges": 45, "oxygens_on_one_Si": 7, "O_O_bonds": 0}, "structure_from_the_learned_potentials": {"cell_angstrom": [10.5, 10.5, 31.0], "elements": "O Si Si O O O Si O O O O Si O Si Si O Si Si O O O Si Si O O O O O O O O O Si O O O Si Si O O O Si O O O O Si O Si O Si O O O O Si O O Si Si O O Si Si O O Si O Si O O O Hf O O Hf O O Hf O O O Hf Hf Hf O O Hf O O Hf O O Hf O O O Hf O O O O O O Hf Hf O O O O O O O O O O O Hf Hf O O O O O O Hf Hf O O Hf O O Hf Hf Hf O O O O Hf O Hf Hf Hf O O P O O O P O O O O P O O Mo O O P Mo O O O O O Mo O O O O Mo", "tags": "110111100111101011111011101101111001010000000011000001100111110010010000122122112221122122111222111111122111211212221221112122122211222221111221111111111111111111111111111111", "positions_angstrom": [[1.544, 2.5, 9.751], [1.816, 8.142, 9.649], [0.545, 3.571, 9.086], [0.83, 2.678, 12.332], [10.293, 4.331, 10.273], [7.636, 2.572, 12.437], [4.898, 4.199, 14.096], [4.433, 6.752, 5.499], [5.133, 9.379, 5.995], [8.583, 9.492, 10.81], [4.862, 5.524, 9.723], [9.548, 5.533, 11.077], [8.554, 0.197, 13.192], [8.955, 9.348, 7.136], [5.634, 9.834, 12.266], [5.259, 4.156, 5.555], [0.57, 7.748, 12.348], [8.423, 9.236, 12.408], [1.417, 9.218, 12.63], [5.099, 2.035, 10.187], [8.385, 5.016, 12.095], [8.358, 6.497, 8.389], [2.697, 9.758, 11.849], [5.892, 4.454, 12.867], [1.48, 4.178, 14.645], [4.256, 7.725, 7.936], [8.866, 6.474, 9.922], [0.118, 6.15, 12.061], [6.817, 6.023, 8.313], [5.957, 0.682, 13.159], [9.574, 8.262, 12.922], [6.845, 8.787, 12.626], [5.926, 0.807, 9.628], [9.848, 2.943, 8.112], [9.446, 10.3, 8.35], [4.096, 9.478, 12.648], [4.066, 5.213, 5.933], [1.075, 1.647, 11.033], [5.896, 3.523, 7.965], [5.955, 1.586, 6.04], [10.474, 4.151, 5.822], [6.244, 3.152, 6.419], [1.408, 8.662, 8.172], [2.59, 8.597, 5.932], [10.284, 9.016, 6.21], [8.441, 7.936, 7.709], [7.144, 4.024, 11.894], [10.182, 0.969, 10.616], [6.064, 0.06, 6.653], [7.864, 3.404, 6.233], [1.165, 8.214, 6.639], [2.559, 4.74, 5.485], [1.379, 4.453, 7.988], [7.572, 1.07, 9.596], [2.356, 0.869, 11.67], [1.242, 4.994, 6.437], [0.971, 6.608, 6.468], [2.515, 6.668, 9.518], [7.42, 1.309, 13.393], [8.94, 0.228, 9.831], [5.705, 10.065, 10.679], [6.901, 4.095, 10.3], [9.262, 3.897, 6.897], [3.867, 6.323, 8.726], [2.863, 9.181, 10.337], [5.434, 0.229, 8.153], [4.122, 8.143, 6.338], [0.596, 8.024, 10.661], [6.134, 4.733, 9.026], [9.126, 5.378, 7.539], [7.634, 10.082, 6.496], [3.843, 5.244, 7.532], [2.177, 6.127, 14.994], [5.498, 7.62, 23.698], [5.497, 10.343, 23.504], [0.313, 2.166, 20.023], [8.997, 7.62, 23.696], [7.249, 5.134, 25.459], [0.241, 7.637, 20.232], [6.291, 3.755, 20.047], [9.0, 10.343, 23.505], [0.247, 2.693, 25.509], [8.998, 3.841, 25.086], [9.155, 4.771, 21.477], [7.434, 2.39, 19.348], [3.747, 5.134, 25.46], [8.996, 2.369, 23.696], [4.044, 7.782, 20.429], [3.747, 7.942, 25.511], [7.247, 2.692, 25.515], [9.081, 10.258, 21.414], [0.096, 1.092, 21.834], [10.341, 9.04, 16.43], [8.999, 9.09, 25.088], [0.248, 7.942, 25.511], [0.248, 10.385, 25.462], [8.77, 8.454, 20.465], [2.141, 4.773, 21.425], [2.127, 8.308, 20.155], [5.365, 6.293, 19.859], [7.332, 5.945, 21.731], [6.086, 8.603, 20.799], [0.3, 9.076, 21.68], [0.246, 5.135, 25.46], [1.998, 3.84, 25.086], [7.23, 7.215, 20.001], [3.668, 6.293, 21.819], [0.023, 1.247, 17.398], [7.247, 10.383, 25.462], [3.728, 1.02, 21.874], [0.968, 4.786, 17.37], [8.999, 5.094, 23.502], [3.751, 3.74, 21.403], [1.998, 10.343, 23.505], [5.498, 5.094, 23.503], [5.498, 2.369, 23.699], [7.24, 0.7, 21.774], [5.498, 3.841, 25.086], [7.247, 6.505, 23.986], [1.89, 5.76, 19.564], [1.896, 3.376, 19.225], [0.251, 6.256, 21.773], [1.998, 2.368, 23.697], [9.547, 3.498, 18.658], [3.748, 2.693, 25.512], [3.747, 1.254, 23.988], [5.349, 4.869, 21.334], [7.248, 7.942, 25.513], [1.997, 5.094, 23.503], [1.998, 9.09, 25.087], [0.457, 3.701, 21.405], [5.513, 1.33, 16.516], [0.247, 6.504, 23.985], [5.498, 9.09, 25.088], [0.246, 1.254, 23.986], [1.997, 7.62, 23.695], [3.748, 10.384, 25.463], [0.031, 6.574, 15.638], [0.186, 9.453, 18.956], [2.089, 10.127, 21.393], [1.738, 7.051, 13.464], [7.247, 1.254, 23.988], [3.747, 6.505, 23.985], [5.338, 10.481, 21.338], [4.267, 9.667, 19.424], [2.01, 7.63, 16.538], [6.516, 2.386, 16.057], [8.605, 3.005, 20.903], [5.83, 1.074, 19.35], [5.773, 3.569, 15.396], [0.48, 7.626, 16.619], [4.031, 5.436, 14.61], [7.492, 1.814, 15.003], [7.882, 10.045, 17.377], [10.461, 7.127, 18.05], [7.058, 8.726, 16.906], [3.804, 3.018, 13.654], [9.056, 0.838, 19.529], [9.748, 10.292, 17.782], [7.292, 2.778, 17.311], [1.717, 0.85, 19.911], [2.166, 4.66, 18.416], [4.759, 0.167, 17.962], [7.407, 8.317, 15.538], [5.533, 9.199, 17.061], [3.424, 4.843, 17.685], [9.05, 5.883, 19.668], [3.839, 9.046, 21.905], [9.668, 5.151, 17.924], [8.45, 5.16, 16.81], [3.224, 0.546, 17.457], [7.262, 7.712, 18.044], [1.681, 1.438, 14.772], [1.976, 2.737, 13.765]]}, "structure_after_r2SCAN": {"cell_angstrom": [10.5, 10.5, 31.0], "elements": "O Si Si O O O Si O O O O Si O Si Si O Si Si O O O Si Si O O O O O O O O O Si O O O Si Si O O O Si O O O O Si O Si O Si O O O O Si O O Si Si O O Si Si O O Si O Si O O O Hf O O Hf O O Hf O O O Hf Hf Hf O O Hf O O Hf O O Hf O O O Hf O O O O O O Hf Hf O O O O O O O O O O O Hf Hf O O O O O O Hf Hf O O Hf O O Hf Hf Hf O O O O Hf O Hf Hf Hf O O P O O O P O O O O P O O Mo O O P Mo O O O O O Mo O O O O Mo", "tags": "110111100111101011111011101101111001010000000011000001100111110010010000122122112221122122111222111111122111211212221221112122122211222221111221111111111111111111111111111111", "positions_angstrom": [[1.549, 2.492, 9.747], [1.81, 8.157, 9.651], [0.545, 3.571, 9.086], [0.81, 2.7, 12.299], [10.272, 4.293, 10.279], [7.612, 2.634, 12.413], [4.854, 4.357, 13.86], [4.433, 6.752, 5.499], [5.133, 9.379, 5.995], [8.569, 9.511, 10.794], [4.862, 5.513, 9.729], [9.566, 5.536, 11.039], [8.521, 0.228, 13.178], [8.955, 9.348, 7.136], [5.618, 9.857, 12.231], [5.259, 4.156, 5.555], [0.537, 7.742, 12.364], [8.397, 9.257, 12.383], [1.508, 9.103, 12.684], [5.096, 2.064, 10.182], [8.421, 5.056, 12.095], [8.358, 6.497, 8.389], [2.698, 9.747, 11.851], [5.868, 4.596, 12.661], [1.538, 4.098, 14.638], [4.256, 7.725, 7.936], [8.885, 6.493, 9.915], [0.185, 6.158, 11.962], [6.817, 6.023, 8.313], [5.934, 0.715, 13.113], [9.55, 8.284, 12.914], [6.824, 8.814, 12.573], [5.916, 0.837, 9.603], [9.848, 2.943, 8.112], [9.446, 10.3, 8.35], [4.096, 9.504, 12.649], [4.066, 5.213, 5.933], [1.044, 1.647, 11.015], [5.896, 3.523, 7.965], [5.955, 1.586, 6.04], [10.474, 4.151, 5.822], [6.244, 3.152, 6.419], [1.408, 8.662, 8.172], [2.59, 8.597, 5.932], [10.284, 9.016, 6.21], [8.441, 7.936, 7.709], [7.179, 4.084, 11.825], [10.154, 0.978, 10.616], [6.064, 0.06, 6.653], [7.864, 3.404, 6.233], [1.165, 8.214, 6.639], [2.559, 4.74, 5.485], [1.379, 4.453, 7.988], [7.561, 1.094, 9.599], [2.29, 0.857, 11.716], [1.242, 4.994, 6.437], [0.971, 6.608, 6.468], [2.526, 6.686, 9.546], [7.387, 1.353, 13.327], [8.922, 0.241, 9.808], [5.667, 10.105, 10.655], [6.988, 4.103, 10.237], [9.262, 3.897, 6.897], [3.867, 6.323, 8.726], [2.86, 9.211, 10.33], [5.434, 0.229, 8.153], [4.122, 8.143, 6.338], [0.591, 8.103, 10.675], [6.134, 4.733, 9.026], [9.126, 5.378, 7.539], [7.634, 10.082, 6.496], [3.843, 5.244, 7.532], [2.162, 6.018, 15.106], [5.172, 7.959, 23.217], [5.171, 10.682, 23.024], [0.002, 2.607, 19.548], [8.672, 7.959, 23.216], [6.924, 5.473, 24.978], [-0.068, 8.013, 19.774], [6.098, 3.927, 19.938], [8.674, 10.682, 23.024], [-0.079, 3.032, 25.028], [8.672, 4.18, 24.605], [8.839, 5.105, 20.972], [7.044, 2.431, 19.169], [3.421, 5.473, 24.979], [8.67, 2.708, 23.216], [3.679, 8.075, 19.954], [3.421, 8.281, 25.031], [6.922, 3.031, 25.034], [8.806, 10.595, 20.913], [-0.183, 1.429, 21.367], [9.925, 9.215, 15.922], [8.673, 9.429, 24.607], [-0.078, 8.281, 25.03], [-0.077, 10.724, 24.981], [8.45, 8.797, 19.988], [1.85, 5.126, 20.937], [1.785, 8.72, 19.72], [5.041, 6.561, 19.44], [7.024, 6.284, 21.32], [5.773, 8.864, 20.472], [-0.032, 9.431, 21.234], [-0.079, 5.474, 24.979], [1.673, 4.179, 24.605], [6.899, 7.525, 19.584], [3.331, 6.633, 21.402], [-0.373, 1.513, 16.716], [6.922, 10.722, 24.981], [3.405, 1.338, 21.398], [0.796, 5.257, 16.942], [8.674, 5.433, 23.021], [3.441, 4.075, 21.03], [1.673, 10.682, 23.024], [5.173, 5.433, 23.022], [5.173, 2.708, 23.218], [6.922, 1.112, 21.139], [5.173, 4.18, 24.606], [6.922, 6.844, 23.505], [1.751, 6.255, 19.116], [1.708, 3.895, 18.891], [-0.1, 6.59, 21.28], [1.673, 2.708, 23.216], [9.534, 3.923, 18.053], [3.422, 3.032, 25.031], [3.422, 1.593, 23.507], [5.043, 5.19, 20.922], [6.923, 8.281, 25.032], [1.671, 5.433, 23.022], [1.672, 9.429, 24.606], [0.174, 4.064, 21.008], [5.172, 1.661, 16.138], [-0.079, 6.843, 23.504], [5.173, 9.43, 24.607], [-0.079, 1.593, 23.506], [1.672, 7.96, 23.214], [3.422, 10.723, 24.982], [-0.652, 6.604, 15.612], [-0.077, 9.8, 18.446], [1.742, 10.517, 20.894], [1.416, 6.983, 13.726], [6.921, 1.594, 23.507], [3.422, 6.844, 23.504], [4.978, 10.754, 20.812], [4.031, 9.816, 18.916], [1.523, 7.785, 16.271], [6.356, 2.586, 15.845], [8.519, 3.286, 20.325], [5.342, 1.334, 18.947], [5.797, 3.85, 15.17], [0.014, 7.83, 16.27], [3.971, 5.584, 14.371], [7.399, 1.913, 14.932], [7.523, 10.282, 17.019], [9.976, 7.479, 17.751], [6.708, 8.988, 16.473], [3.832, 3.105, 13.489], [8.819, 1.152, 19.051], [9.434, 10.575, 17.243], [7.029, 2.886, 17.188], [1.409, 1.276, 19.425], [1.932, 5.128, 17.989], [4.384, 0.412, 17.438], [7.213, 8.476, 15.211], [5.2, 9.49, 16.458], [3.169, 5.306, 17.176], [8.629, 6.119, 19.179], [3.482, 9.379, 21.412], [9.28, 5.545, 17.336], [7.836, 5.336, 16.527], [2.822, 0.71, 16.993], [6.755, 8.011, 17.672], [1.806, 1.341, 14.604], [2.023, 2.703, 13.662]]}, "run_times": ["melt and quench of 2 cells with the learned potential PET-MAD, 64 runs (174 atoms): 2,265 to 5,448 s each on 4 vCPUs (AMD EPYC, Intel Xeon).", "r²SCAN relaxation, 127 runs (174 atoms): 117 to 1,138 s each on 16 vCPUs (AMD EPYC, Intel Xeon).", "HSE06 single point, 4 runs (174 atoms): 547 to 857 s each on 16 vCPUs (AMD EPYC)."]}